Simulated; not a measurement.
{"formula": "K2LiTaSe4", "space_group": "Fddd", "property": "orbital make-up of the electronic states", "method": {"name": "r²SCAN+rVV10, with Löwdin's projections of the states", "program": "our DFT code", "known_error": "In our tests on 61 crystals, our DFT code and VASP agreed within 0.05 eV on a centre and 1 point on a share nine times in ten, but another choice of orbitals often changes a share by 10 to 60% of itself, and typically moves a centre by 0.1 eV, or by 0.3 for an early metal's d and 0.7 for a metal's p."}, "notes": ["Our DFT code projects the states on free atoms' orbitals, made orthogonal by Löwdin's method, and our own script averages over energy, so counts and shares are approximate.", "A shell's centre is the mean energy of the middle 80% of its filled states, over all its element's atoms, and its marks are the means around their 10% and 90% points. Its count includes its share of the bonds, so a formally empty shell has one too.", "Energies are from the valence-band top, and states are counted down to −17 eV. A shell may have gaps between its marks, so its centre is a mean and needn't be a level. Weight in a distant band can pull a mark far out, and the centre too.", "The shares of the highest filled and the lowest empty state are means over any states that are degenerate with them. Those within 0.3 eV can differ, since a flatter band nearby can outweigh that state.", "The rest of the states lies in shells that aren't named, such as most elements' outer s, or in no orbital, as between the atoms. Most metals' empty p shells aren't projected on, so their neighbours' counts and shares take in part of that weight.", "These states are calculated without spin–orbit coupling, which would split Se 4p and Ta 5d.", "The remaining notes are on the crystal's structure and ground state.", "The gap in r²SCAN+rVV10 is typically 20 to 30% too narrow, by our tests."], "structure": {"origin_choice": 2, "cell": {"a": 6.121, "b": 13.35, "c": 23.344}, "sites": [["K", "16g", 0.125, 0.125, 0.4447], ["Li", "8a", 0.125, 0.125, 0.125], ["Ta", "8b", 0.125, 0.125, 0.625], ["Se", "32h", 0.1031, 0.2709, 0.9332]], "relaxed_in": "r²SCAN+rVV10", "starting_structure": "a calculated one, made by putting other elements into a structure from the Materials Project or the Crystallography Open Database and relaxing it with the learned potential PET-OMat"}, "values": {"filled_shells": {"K 3p": {"electrons_per_atom": 6.0, "centre_eV": -13.39, "lower_mark_eV": -13.5, "upper_mark_eV": -13.3}, "Ta 5d": {"electrons_per_atom": 3.8, "centre_eV": null, "lower_mark_eV": null, "upper_mark_eV": -1.6}, "Se 4p": {"electrons_per_atom": 4.8, "centre_eV": -1.69, "lower_mark_eV": -2.9, "upper_mark_eV": -0.4}}, "shares_within_0.3_eV_of_the_valence_band_top_percent": {"Se 4p": 96, "Ta 5d": 1, "the rest": 2}, "shares_within_0.3_eV_of_the_conduction_band_bottom_percent": {"Ta 5d": 63, "Se 4p": 23, "the rest": 14}, "shares_of_the_highest_filled_state_percent": {"Se 4p": 98, "Ta 5d": 1, "the rest": 2}, "shares_of_the_lowest_empty_state_percent": {"Ta 5d": 65, "Se 4p": 19, "the rest": 15}}, "ground_state": {"method": "r²SCAN+rVV10", "program": "our DFT code", "energy_above_hull_meV_per_atom": 0, "magnetic_order": "none"}, "notes_on_the_results": {"notes": ["Part of Ta 5d lies far down, among the s bands, which pull its lower mark down to −7.2 eV, and can pull its centre too, which comes out at −2.29 eV, so neither is given as a value.", "The highest energy at which K 3p holds most of the states is −13.33 eV, and the next band begins 0.90 eV above that."]}, "run_times": {"this_property": ["Our DFT code, r²SCAN+rVV10 single point with density of states (16 atoms, 5×5×5 k-mesh, 10×10×10 k-mesh for the density of states): 70 s on 16 vCPUs (Intel Xeon)."]}}